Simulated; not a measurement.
{"formula": "K3Mn2Cl9", "space_group": "C2/c", "property": "orbital make-up of the electronic states", "method": {"name": "r²SCAN+U+rVV10 (U = 1.7 eV on Mn), with Löwdin's projections of the states", "program": "our DFT code", "known_error": "In our tests on eleven compounds of Cr to Ni, VASP's U, which acts on other orbitals than our DFT code's, gave the d states 1 to 9 points more of the valence edge, in one made the lowest empty state another band's, and moved the d states' centre up by up to 0.4 eV and the anion's p down by up to 0.6 in the five where those were compared, while another choice of orbitals often changes a share by 10 to 60% of itself."}, "notes": ["Our DFT code projects the states on free atoms' orbitals, made orthogonal by Löwdin's method, and our own script averages over energy, so counts and shares are approximate.", "A shell's centre is the mean energy of the middle 80% of its filled states, over all its element's atoms, and its marks are the means around their 10% and 90% points. Its count includes its share of the bonds, so a formally empty shell has one too.", "Energies are from the valence-band top, and states are counted down to −12 eV, or −17 for K 3p and Cl 3p. A shell may have gaps between its marks, so its centre is a mean and needn't be a level. Weight in a distant band can pull a mark far out, and the centre too.", "The U lowers the filled states of the shell that it acts on and raises the empty ones, so these figures depend on its size.", "The shares of the highest filled and the lowest empty state are means over any states that are degenerate with them. Those within 0.3 eV can differ, since a flatter band nearby can outweigh that state.", "The rest of the states lies in shells that aren't named, such as most elements' outer s, or in no orbital, as between the atoms. Most metals' empty p shells aren't projected on, so their neighbours' counts and shares take in part of that weight.", "The remaining notes are on the crystal's structure and ground state.", "In our tests on five chlorides and bromides, the gap in r²SCAN with a U was up to 1.5 eV too narrow.", "r²SCAN+U+rVV10 can choose the wrong magnetic order, or give one to a crystal that really has none."], "caution": "The crystal's structure or ground state is in some doubt; see the notes after the results.", "structure": {"cell": {"a": 14.063, "b": 11.691, "c": 8.874, "beta": 101}, "sites": [["K", "4e", 0, 0.0898, 0.25], ["K", "8f", 0.1502, 0.4142, 0.0994], ["Mn", "8f", 0.0925, 0.2456, 0.6531], ["Cl", "4e", 0, 0.6051, 0.25], ["Cl", "8f", 0.0572, 0.1605, 0.9359], ["Cl", "8f", 0.0862, 0.3474, 0.4179], ["Cl", "8f", 0.1667, 0.0784, 0.6173], ["Cl", "8f", 0.2307, 0.325, 0.783]], "relaxed_in": "r²SCAN+U+rVV10 (U = 1.7 eV on Mn)", "starting_structure": "a calculated one from the Alexandria database"}, "values": {"filled_shells": {"K 3p": {"electrons_per_atom": 6.0, "centre_eV": -11.94, "lower_mark_eV": -12.1, "upper_mark_eV": -11.9}, "Mn 3d": {"electrons_per_atom": 5.1, "centre_eV": -3.64, "lower_mark_eV": -4.7, "upper_mark_eV": -1.2}, "Cl 3p": {"electrons_per_atom": 5.6, "centre_eV": -1.99, "lower_mark_eV": -4.0, "upper_mark_eV": -0.7}}, "shares_within_0.3_eV_of_the_valence_band_top_percent": {"Cl 3p": 76, "Mn 3d": 22, "the rest": 2}, "shares_within_0.3_eV_of_the_conduction_band_bottom_percent": {"Cl 3p": 55, "Mn 3d": 41, "the rest": 3}, "shares_of_the_highest_filled_state_percent": {"Cl 3p": 77, "Mn 3d": 21, "the rest": 2}, "shares_of_the_lowest_empty_state_percent": {"Cl 3p": 53, "Mn 3d": 44, "the rest": 4}}, "ground_state": {"method": "r²SCAN+U+rVV10", "program": "our DFT code", "energy_above_hull_meV_per_atom": 35, "magnetic_order": "antiferromagnetic"}, "notes_on_the_results": {"notes": ["The highest energy at which K 3p holds most of the states is −11.82 eV, and the next band begins 6.90 eV above that.", "The remaining notes are on the crystal's structure and ground state.", "The crystal's relaxation began in space group R-3c with 28 atoms in the primitive cell, and didn't keep that symmetry.", "Against the structure on which the magnetic orders were first compared, the lowest one's relaxation strains the crystal by up to 4.4% and shifts atoms by up to 0.43 Å.", "The electrons with a U may settle in several states, and this is the lowest that a search found in this cell."]}, "run_times": {"this_property": ["Our DFT code, r²SCAN+U+rVV10 single point with density of states (56 atoms, 36 k-points, 140-point k-mesh for the density of states, spin-polarised): 11 min on 16 vCPUs (Intel Xeon)."]}}